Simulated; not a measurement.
{"material": "amorphous SiO₂/largely crystalline HfO₂ with an oxide layer of 75% Sn and 25% Ge", "family": "dipole layers between amorphous silica and largely crystalline hafnia", "design": {"dopant": "Sn", "codopant": "Ge", "share": 25}, "added_cations_1e14_per_cm2": {"Ge": 1.81, "Sn": 5.44}, "method": "Learned potentials made this structure. NEP89 quenched the two films, and PET-MAD relaxed them, and then, with every mass set to 25 u, melted the middle of the stack at 5000 K, held it at 3200 K for 4.5 ps, cooled it to 1400 K in 9 ps and then to 100 K, and relaxed it. r²SCAN at 500 eV (PAW, Γ point, dipole correction) then relaxed it for up to 12 steps, towards 0.12 eV/Å. Atoms tagged 0 stayed where the potentials put them, and those tagged 2 moved as one body. The undoped stacks' and crystalline oxides' values were calculated beforehand in the DFT code, with the same PAW files. A threshold shift is the vacuum step of a blank, which is the same stack with a layer of HfO₂, less this stack's.", "check_against_measurements": "This method missed its check: for six elements, differences between mean shifts were 0.32 V off, where 0.25 was allowed and predicting no change gives 0.44. That supports a large change's direction, and not its size. The other quantities are unchecked. No measured shift was compared for Ge. No measured shift was compared for Sn.", "limits": "There is no silicon channel, gate metal or fixed charge, and the layer was put at the interface by hand. The potentials have no explicit long-range electrostatics. PET-MAD's energies favour large dipoles more than r²SCAN's do, so it probably exaggerates differences between layers. The slab's free faces can set its gap. The melt's height is fixed by an assumed volume for each oxide, which the added thickness mostly repeats.", "note": "This is one small glass. Its step scatters from glass to glass by 0.6 to 1.2 V, depending on the layer, so only the mean of many is a prediction. A state's shares are as the DFT code divides it among the atoms, and another division would give other shares.", "zero_of_the_shifts": "The blank only adds HfO₂ to HfO₂, which should shift nothing, yet its vacuum step lies 0.26 ± 0.05 V from that of the stack with no layer, for an unknown cause. So the zero of these shifts is unsure by about that much, and those from the blank were mostly more negative than the measured ones.", "threshold_shift_of_all_cells_V": {"mean": 0.03, "standard_error": 0.074, "cells": 123, "mean_from_the_stack_with_no_layer": 0.295}, "r2SCAN": {"vacuum_step_hafnia_less_silica_eV": -2.84, "slab_gap_eV": 3.483, "highest_filled_state_shares": {"O": 0.96, "Si": 0.03, "Hf": 0.0, "Ge": 0.0, "Sn": 0.01}, "lowest_empty_state_shares": {"O": 0.54, "Si": 0.01, "Hf": 0.32, "Ge": 0.0, "Sn": 0.13}, "threshold_shift_V": 1.015, "largest_force_left_eV_per_angstrom": 0.118, "dopants": {"Ge": {"effective_coordination_number": 3.98, "oxygen_bond_angstrom": 1.75, "share_of_its_oxygens_on_Si": 0.62, "share_of_its_oxygens_on_Hf": 0.25}, "Sn": {"effective_coordination_number": 4.75, "oxygen_bond_angstrom": 1.992, "share_of_its_oxygens_on_Si": 0.33, "share_of_its_oxygens_on_Hf": 0.56}}, "Si_O_Si_bridges": 40, "oxygens_on_one_Si": 16, "O_O_bonds": 0}, "structure_from_the_learned_potentials": {"cell_angstrom": [10.5, 10.5, 29.0], "elements": "O Si O O O O O O Si Si O O O Si O O O Si O O Si O O O Si Si O Si Si Si Si O O O O O O Si Si O Si O Si O O O O O Si Si O O O Si O O O Si O O Si O Si O O Si Si O O O O O Hf O O O Hf O O O O O O O O O Hf O Hf O O O O O O O Hf O O O O O Hf O Hf O O O Hf O Hf Hf Hf O O O Hf O Hf Hf O O O Hf Hf O Hf O Hf O O Hf O O O Hf O Hf Hf Hf O Hf O O O Ge O O O Ge O O O O O O Sn O Sn Sn Sn O Sn Sn O O O O", "tags": "110000110001111101010001101100011000100010010101110001001001010101101000212111222211222212122122111221111212222212121111211221222122111112122111111111111111111111111111", "positions_angstrom": [[5.8, 2.315, 14.527], [2.069, 2.106, 9.412], [7.84, 9.416, 5.527], [8.157, 5.403, 7.317], [1.144, 0.239, 5.774], [3.814, 4.537, 5.514], [6.872, 8.654, 10.091], [6.901, 0.767, 9.476], [5.002, 1.686, 6.05], [2.759, 5.348, 6.477], [5.724, 2.92, 5.304], [2.984, 3.4, 9.679], [4.613, 9.874, 9.849], [3.668, 10.421, 11.053], [7.455, 4.205, 11.855], [5.865, 5.637, 13.504], [7.448, 3.324, 8.825], [8.897, 3.824, 11.183], [1.737, 1.59, 7.896], [4.203, 2.233, 16.634], [8.158, 5.497, 5.689], [0.932, 2.723, 5.576], [3.029, 6.828, 5.896], [9.206, 4.725, 9.835], [9.907, 9.144, 11.592], [9.995, 9.21, 8.58], [9.903, 8.557, 10.057], [9.852, 4.611, 13.855], [6.322, 9.556, 6.093], [4.019, 7.942, 6.511], [8.679, 4.283, 8.367], [4.94, 5.326, 9.904], [10.034, 4.143, 12.306], [1.177, 5.092, 6.376], [6.14, 9.698, 7.711], [0.122, 8.522, 5.531], [0.582, 5.558, 14.325], [4.744, 5.787, 8.373], [5.435, 4.437, 5.758], [9.903, 0.354, 8.629], [7.298, 5.519, 12.799], [5.652, 0.36, 5.433], [0.051, 3.935, 6.154], [8.458, 5.448, 13.937], [9.838, 3.474, 7.548], [5.376, 2.71, 10.118], [8.956, 8.503, 7.567], [2.622, 0.876, 10.27], [5.681, 1.732, 16.045], [6.319, 2.181, 8.939], [4.578, 7.365, 7.948], [5.369, 8.294, 5.679], [9.338, 4.465, 5.2], [7.119, 8.304, 11.666], [8.583, 6.984, 5.289], [2.973, 9.179, 6.421], [0.629, 2.506, 10.009], [1.333, 9.26, 6.378], [5.412, 1.902, 7.595], [4.127, 3.941, 12.032], [9.041, 8.372, 5.945], [0.278, 8.3, 12.644], [1.845, 1.586, 6.276], [7.565, 6.758, 11.785], [5.596, 4.886, 7.32], [4.328, 3.88, 10.44], [6.12, 9.842, 9.306], [3.397, 1.702, 5.867], [8.379, 9.207, 12.131], [3.217, 5.222, 8.06], [0.969, 8.95, 7.934], [6.674, 5.241, 5.059], [6.513, 7.767, 23.514], [2.745, 2.127, 14.095], [10.47, 6.028, 23.888], [1.437, 9.599, 20.404], [2.735, 9.312, 18.9], [1.353, 2.236, 19.634], [2.412, 9.524, 23.935], [5.216, 9.516, 23.884], [2.73, 4.269, 22.111], [0.011, 4.28, 21.924], [4.217, 9.426, 20.362], [7.349, 4.44, 18.498], [2.412, 6.019, 23.929], [7.986, 0.77, 22.123], [6.512, 0.768, 23.511], [7.658, 9.521, 23.941], [0.238, 3.978, 19.784], [0.017, 0.771, 21.927], [2.865, 9.26, 11.793], [10.462, 2.532, 23.878], [2.736, 0.769, 22.12], [2.792, 9.796, 14.83], [5.267, 7.761, 21.926], [7.989, 7.774, 22.13], [10.091, 9.465, 16.64], [6.907, 7.481, 18.052], [5.822, 8.564, 12.589], [5.259, 4.266, 21.918], [2.406, 2.524, 23.93], [6.759, 6.159, 20.173], [5.186, 0.756, 19.81], [9.322, 9.59, 20.329], [10.312, 2.344, 16.425], [0.019, 7.785, 21.935], [0.469, 0.614, 15.628], [7.983, 4.275, 22.118], [3.85, 6.018, 22.401], [7.653, 2.521, 23.929], [9.101, 6.024, 22.414], [1.262, 4.273, 23.508], [5.706, 4.445, 19.815], [5.265, 0.763, 21.923], [6.213, 9.811, 18.824], [5.215, 6.012, 23.88], [5.621, 7.76, 19.727], [1.695, 2.554, 16.885], [0.069, 7.998, 19.869], [3.071, 2.817, 18.42], [5.211, 2.519, 23.877], [9.704, 5.992, 19.962], [9.794, 3.331, 14.858], [1.268, 7.774, 23.518], [1.263, 0.773, 23.512], [4.171, 7.87, 18.237], [3.852, 9.52, 22.406], [7.658, 6.017, 23.939], [9.096, 2.524, 22.404], [3.554, 0.691, 18.561], [10.468, 9.532, 23.898], [3.846, 2.52, 22.4], [6.501, 2.323, 19.737], [8.242, 9.536, 16.122], [9.422, 1.052, 17.951], [2.603, 1.05, 15.635], [9.308, 2.433, 20.276], [6.508, 4.268, 23.506], [0.106, 0.624, 19.753], [9.105, 9.524, 22.418], [2.737, 7.772, 22.123], [8.437, 6.196, 18.239], [4.096, 2.619, 20.23], [9.785, 3.63, 18.029], [5.653, 7.71, 15.703], [9.959, 1.244, 10.19], [4.202, 6.106, 20.191], [9.645, 5.923, 16.708], [8.707, 2.236, 10.875], [0.641, 6.367, 15.872], [7.024, 2.111, 16.851], [1.768, 7.444, 19.013], [5.405, 0.122, 16.067], [0.603, 8.114, 15.542], [1.958, 4.564, 19.036], [9.576, 8.067, 18.15], [8.047, 2.524, 18.516], [3.118, 7.052, 13.753], [3.106, 6.083, 18.33], [6.469, 9.098, 16.812], [5.018, 7.353, 13.929], [1.036, 10.087, 18.043], [2.011, 8.629, 13.461], [4.438, 2.375, 13.135], [4.588, 0.767, 12.085], [2.176, 5.944, 16.581], [4.413, 4.457, 18.222], [10.449, 0.169, 11.472]]}, "structure_after_r2SCAN": {"cell_angstrom": [10.5, 10.5, 29.0], "elements": "O Si O O O O O O Si Si O O O Si O O O Si O O Si O O O Si Si O Si Si Si Si O O O O O O Si Si O Si O Si O O O O O Si Si O O O Si O O O Si O O Si O Si O O Si Si O O O O O Hf O O O Hf O O O O O O O O O Hf O Hf O O O O O O O Hf O O O O O Hf O Hf O O O Hf O Hf Hf Hf O O O Hf O Hf Hf O O O Hf Hf O Hf O Hf O O Hf O O O Hf O Hf Hf Hf O Hf O O O Ge O O O Ge O O O O O O Sn O Sn Sn Sn O Sn Sn O O O O", "tags": "110000110001111101010001101100011000100010010101110001001001010101101000212111222211222212122122111221111212222212121111211221222122111112122111111111111111111111111111", "positions_angstrom": [[5.973, 2.5, 14.407], [2.093, 2.101, 9.404], [7.84, 9.416, 5.527], [8.157, 5.403, 7.317], [1.144, 0.239, 5.774], [3.814, 4.537, 5.514], [6.942, 8.657, 10.05], [6.874, 0.771, 9.495], [5.002, 1.686, 6.05], [2.759, 5.348, 6.477], [5.724, 2.92, 5.304], [2.989, 3.411, 9.651], [4.63, 9.799, 9.871], [3.728, 10.435, 11.061], [7.446, 4.205, 11.843], [5.868, 5.653, 13.49], [7.448, 3.324, 8.825], [8.884, 3.829, 11.154], [1.737, 1.59, 7.896], [4.463, 2.48, 16.643], [8.158, 5.497, 5.689], [0.932, 2.723, 5.576], [3.029, 6.828, 5.896], [9.199, 4.745, 9.827], [9.925, 9.168, 11.588], [9.995, 9.21, 8.58], [9.92, 8.567, 10.064], [9.862, 4.614, 13.798], [6.322, 9.556, 6.093], [4.019, 7.942, 6.511], [8.679, 4.283, 8.367], [4.939, 5.349, 9.91], [10.035, 4.16, 12.256], [1.177, 5.092, 6.376], [6.14, 9.698, 7.711], [0.122, 8.522, 5.531], [0.597, 5.563, 14.252], [4.744, 5.787, 8.373], [5.435, 4.437, 5.758], [9.903, 0.354, 8.629], [7.301, 5.522, 12.783], [5.652, 0.36, 5.433], [0.051, 3.935, 6.154], [8.459, 5.427, 13.926], [9.838, 3.474, 7.548], [5.38, 2.739, 10.117], [8.956, 8.503, 7.567], [2.694, 0.895, 10.27], [5.821, 1.917, 15.91], [6.312, 2.185, 8.936], [4.578, 7.365, 7.948], [5.369, 8.294, 5.679], [9.338, 4.465, 5.2], [7.159, 8.307, 11.623], [8.583, 6.984, 5.289], [2.973, 9.179, 6.421], [0.663, 2.495, 10.027], [1.333, 9.26, 6.378], [5.412, 1.902, 7.595], [4.101, 3.955, 12.014], [9.041, 8.372, 5.945], [0.301, 8.346, 12.652], [1.845, 1.586, 6.276], [7.595, 6.762, 11.784], [5.596, 4.886, 7.32], [4.318, 3.904, 10.416], [6.13, 9.831, 9.3], [3.397, 1.702, 5.867], [8.397, 9.213, 12.132], [3.217, 5.222, 8.06], [0.969, 8.95, 7.934], [6.674, 5.241, 5.059], [6.662, 7.893, 23.348], [3.044, 1.944, 14.155], [10.618, 6.154, 23.721], [1.579, 9.719, 20.314], [2.815, 9.405, 18.784], [1.477, 2.36, 19.504], [2.56, 9.65, 23.768], [5.365, 9.642, 23.717], [2.879, 4.395, 21.944], [0.159, 4.406, 21.758], [4.35, 9.559, 20.192], [7.486, 4.511, 18.342], [2.561, 6.145, 23.762], [8.135, 0.896, 21.957], [6.661, 0.893, 23.344], [7.807, 9.647, 23.774], [0.342, 4.095, 19.599], [0.166, 0.897, 21.761], [2.901, 9.355, 11.898], [10.611, 2.658, 23.712], [2.884, 0.895, 21.953], [2.9, 9.639, 14.967], [5.416, 7.887, 21.759], [8.137, 7.9, 21.963], [10.106, 9.536, 16.504], [6.924, 7.62, 17.846], [5.825, 8.577, 12.49], [5.408, 4.392, 21.752], [2.555, 2.649, 23.763], [6.891, 6.284, 19.951], [5.275, 0.884, 19.609], [9.439, 9.727, 20.175], [10.518, 2.323, 16.272], [0.167, 7.911, 21.768], [0.659, 0.57, 15.568], [8.131, 4.401, 21.951], [3.999, 6.144, 22.235], [7.802, 2.647, 23.763], [9.249, 6.15, 22.247], [1.411, 4.399, 23.341], [5.843, 4.548, 19.637], [5.414, 0.889, 21.756], [6.266, 9.976, 18.574], [5.364, 6.138, 23.713], [5.707, 7.883, 19.537], [1.895, 2.546, 16.744], [0.161, 8.123, 19.695], [3.187, 2.974, 18.26], [5.36, 2.645, 23.71], [9.795, 6.118, 19.834], [9.856, 3.317, 14.774], [1.417, 7.9, 23.351], [1.412, 0.899, 23.346], [4.238, 7.993, 18.075], [4.0, 9.646, 22.24], [7.807, 6.143, 23.772], [9.244, 2.65, 22.238], [3.595, 0.773, 18.328], [10.617, 9.658, 23.732], [3.995, 2.646, 22.233], [6.634, 2.413, 19.542], [8.252, 9.656, 15.971], [9.553, 1.105, 17.804], [2.941, 0.928, 15.726], [9.425, 2.542, 20.114], [6.657, 4.394, 23.34], [0.24, 0.741, 19.614], [9.253, 9.65, 22.252], [2.885, 7.898, 21.956], [8.451, 6.35, 18.134], [4.236, 2.725, 20.046], [9.963, 3.652, 17.849], [5.6, 7.87, 15.537], [9.975, 1.252, 10.174], [4.334, 6.249, 20.037], [9.7, 5.981, 16.653], [8.722, 2.241, 10.86], [0.669, 6.391, 15.777], [7.219, 2.097, 16.678], [1.867, 7.529, 18.904], [5.32, 0.324, 15.885], [0.605, 8.136, 15.442], [2.078, 4.685, 18.894], [9.585, 8.159, 18.026], [8.197, 2.608, 18.323], [3.09, 7.032, 13.664], [3.204, 6.209, 18.162], [6.45, 9.25, 16.592], [4.982, 7.373, 13.785], [1.038, 10.044, 17.992], [2.01, 8.656, 13.513], [4.592, 2.392, 13.039], [4.74, 0.769, 12.027], [2.227, 6.008, 16.459], [4.54, 4.64, 18.086], [10.46, 0.191, 11.471]]}, "run_times": ["melt and quench of 2 cells with the learned potential PET-MAD, 64 runs (168 atoms): 3,478 to 8,667 s each on 4 vCPUs (AMD EPYC).", "r²SCAN relaxation, 128 runs (168 atoms): 98 to 833 s each on 16 vCPUs (AMD EPYC, Intel Xeon).", "HSE06 single point, 4 runs (168 atoms): 520 to 907 s each on 16 vCPUs (AMD EPYC, Intel Xeon)."]}